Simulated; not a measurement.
{"formula": "BaV12S16", "space_group": "Cm", "property": "magnetic ground state among collinear orders", "method": {"name": "r²SCAN", "program": "dft", "known_error": "On insulators without a U in our tests, it told rightly whether a magnet has a net moment or is an antiferromagnet in 124 of 135, missed measured ordered moments by 0.4 μB on average, and gave an order to 9 of 22 that really have none. Its competing phases and elements may have used any of our builds. Put on one zero, their energies agreed within 0.13 meV per atom in nine of ten, but about one magnetic run in fifty ended in another state."}, "notes": ["The moments are spins alone, and a site's is that within a sphere whose radius is about 0.4 of its atom's shortest bond.", "A label such as V1 counts that element's sites, in the structure's order."], "caution": "Some of these results are doubtful; see the notes after them.", "values": {"magnetic_order": "ferrimagnetic", "kind_of_order_is_decided_in_this_method": true, "net_moment_μB_per_formula_unit": 0.0, "site_moments_μB": {"V1": 1.83, "V2": 1.8, "V3": -1.78, "V4": -1.83, "V5": -1.81, "V6": 1.78, "V7": [1.77, -1.77], "V8": [1.8, -1.8], "V9": [1.83, -1.83], "S1": -0.03, "S5": 0.05, "S12": [0.04, -0.04]}, "list_of_orders": [{"order": "spins opposed in half of the V4–V9 pairs at 2.98 Å, all of the V7–V8 pairs at 2.99 Å, all of the V5–V6 pairs at 2.99 Å, all of the V4–V5 pairs at 3.08 Å, half of the V4–V7 pairs at 4.45 Å, half of the V6–V9 pairs at 4.48 Å and none of the V8–V9 pairs at 4.64 Å", "energy_meV_per_magnetic_atom": -73}, {"order": "the ground state's order (spins opposed in half of the V4–V9 pairs at 2.98 Å, all of the V7–V8 pairs at 2.99 Å, all of the V5–V6 pairs at 2.99 Å, none of the V4–V5 pairs at 3.08 Å, half of the V4–V7 pairs at 4.45 Å, half of the V6–V9 pairs at 4.48 Å and all of the V8–V9 pairs at 4.64 Å)", "energy_meV_per_magnetic_atom": -62}, {"order": "spins opposed in none of the V4–V9 pairs at 2.98 Å, all of the V7–V8 pairs at 2.99 Å, none of the V5–V6 pairs at 2.99 Å, all of the V4–V5 pairs at 3.08 Å, none of the V4–V7 pairs at 4.45 Å, all of the V6–V9 pairs at 4.48 Å and all of the V8–V9 pairs at 4.64 Å", "energy_meV_per_magnetic_atom": -47}, {"order": "spins opposed in all of the V4–V9 pairs at 2.98 Å, none of the V7–V8 pairs at 2.99 Å, all of the V5–V6 pairs at 2.99 Å, none of the V4–V5 pairs at 3.08 Å, none of the V4–V7 pairs at 4.45 Å, none of the V6–V9 pairs at 4.48 Å and all of the V8–V9 pairs at 4.64 Å", "energy_meV_per_magnetic_atom": -33}, {"order": "spins opposed in all of the V4–V9 pairs at 2.98 Å, none of the V7–V8 pairs at 2.99 Å, none of the V5–V6 pairs at 2.99 Å, none of the V4–V5 pairs at 3.08 Å, all of the V4–V7 pairs at 4.45 Å, all of the V6–V9 pairs at 4.48 Å and none of the V8–V9 pairs at 4.64 Å", "energy_meV_per_magnetic_atom": 0}]}, "structure": {"cell": {"a": 18.574, "b": 6.929, "c": 9.349, "beta": 119.55}, "sites": [["Ba", "2a", 0.0006, 0, 0.0023], ["V", "2a", 0.0643, 0, 0.4818], ["V", "2a", 0.1804, 0, 0.8755], ["V", "2a", 0.2579, 0, 0.6469], ["V", "2a", 0.5635, 0, 0.4784], ["V", "2a", 0.6766, 0, 0.8737], ["V", "2a", 0.7554, 0, 0.6407], ["V", "4b", 0.2457, 0.2534, 0.3611], ["V", "4b", 0.3182, 0.2468, 0.1246], ["V", "4b", 0.4359, 0.2494, 0.5146], ["S", "2a", 0.0244, 0, 0.6901], ["S", "2a", 0.1568, 0, 0.359], ["S", "2a", 0.3233, 0, 0.9529], ["S", "2a", 0.3338, 0, 0.3331], ["S", "2a", 0.524, 0, 0.6884], ["S", "2a", 0.6547, 0, 0.3542], ["S", "2a", 0.82, 0, 0.9514], ["S", "2a", 0.8342, 0, 0.3314], ["S", "4b", 0.1658, 0.2496, 0.6671], ["S", "4b", 0.1738, 0.2492, 0.0478], ["S", "4b", 0.3482, 0.251, 0.6509], ["S", "4b", 0.4754, 0.2505, 0.302]], "relaxed_in": "r²SCAN", "starting_structure": "a calculated one from the Materials Project"}, "ground_state": {"method": "r²SCAN", "program": "dft", "energy_above_hull_meV_per_atom": 7}, "notes_on_the_results": {"notes": ["By their coarse meshes of k-points, the list's energies can be several meV off.", "Its opposed V moments are equal, as in an antiferromagnet, and it counts as ferrimagnetic only because no symmetry relates their sites. Spins are opposed in half of the V2–V8 pairs at 3.00 Å and in half of the V6–V7 pairs at 3.05 Å. The pairs that S bridges at over 140° are V–S–V at 4.73 Å (140°) and 4.75 Å (140°), all opposed.", "This is the lowest state found from 53 collinear starts. The list's distances and energies, per V, are from rougher runs with fewer k-points, on the structure relaxed from parallel spins. With the two compared states relaxed and with the full k-points, this state lies 96 meV per V below the state that parallel spins led to. The order that is lowest in the list ends 0.1 meV per V above this one. Some spins of a parallel start turned over by themselves, so there is no relaxed parallel state to compare with. The list leaves out further states, from −42 up. In the list, the states at −47, −33 and 0 are metals.", "In its magnetic order, a distortion strains the crystal by up to 0.5% and shifts atoms by up to 0.03 Å, which is averaged out in the structure that is given. Before that averaging, half of V9 has 6 S at 2.37 to 2.51 Å and half has 6 S at 2.36 to 2.52 Å; V1 has 6 S at 2.38 to 2.52 Å; V4 has 6 S at 2.37 to 2.55 Å.", "Without a U, the gap in r²SCAN of a compound with moments on an open d shell can be several times too narrow."]}}